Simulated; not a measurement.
{"material": "amorphous Be₀.₆La₀.₄O₁.₂ on 4H-SiC", "family": "amorphous insulators on GaN and silicon carbide", "design": {"channel": "4H-SiC", "host": "Be", "guest": "La", "share": 0.4, "nitrogen": 0}, "what": "one periodic stack of amorphous Be₀.₆La₀.₄O₁.₂ and 4H-SiC(0001), with two interfaces", "formula": "Be30La20C120H24O72Si120", "method": "Quenched from the melt with the learned potential PET-MAD, and partly relaxed in r²SCAN with the channel's inner planes held. The barriers use this stack's line-up, HSE06 edges for the channel, and dielectric-dependent PBE0 edges for the vibrating glass. The channel is two mirrored halves, whose backs are capped with hydrogen and face each other across a gap.", "check_against_measurements": {"summary": "Barriers for holes were compared with 18 photoemission values from three groups, mostly of simple oxides on GaN. A change of insulator within one group's values was 0.63 eV off, against 1.03 eV for predicting no change, but among the metal oxides alone it was hardly better than predicting no change. Barriers for electrons failed the same check (1.6 eV off, no better than no change), and oxynitrides, the interface's own dipole and the other properties are unchecked.", "properties": {"barrier for holes": {"bar": "missed, with an error in a change of 0.63 eV, where 0.5 was allowed and predicting no change gives 1.03", "least_change_taken_as_resolved": "0.65 eV"}}, "failed": {"barrier for electrons": "an error in a change of 1.63 eV, against a bar of 0.50 and 1.60 for predicting no change"}}, "known_limit": "Against 12 measured cases on GaN and SiC, ten of this method's conduction edges were within about 0.8 eV, as often high as low. MgO's was about 3 eV too low, and that of an oxide of Al and Ti 1.5 eV too high. So a change in the barrier for electrons between insulators was no better than predicting none.", "caveats": ["By our own rule, a cell is partly crystallised if its cations' strongest Bragg peak is over half a perfect crystal's. Glassy ones have 0.15 to 0.4 of it, and some lie between.", "The hybrid's gaps of these glasses can miss those of real films by about 2 eV either way. Silica's is 9.9 eV against a measured 8.9 (Afanas'ev and Stesmans, 2000), and MgO's barriers on GaN are 2.3 eV for holes and 0.1 for electrons, against a measured 1.2 and 2.8 (Supardan and colleagues, 2019)."], "quench_ps": 13.8, "partly_crystallised": false, "strongest_bragg_peak_of_the_cations": 0.184, "barriers_ev": {"electrons": 1.071, "holes": 1.94}, "r2scan_gap_at_one_k_point_ev": 2.903, "largest_force_left_ev_angstrom": 0.105, "structure_from_learned_potential": {"lattice_angstrom": [[9.228, 5.328, 0.0], [-9.228, 5.328, 0.0], [0.0, 0.0, 44.795]], "sites_fractional": [["Si", 0.0, 0.4978, 0.6124], ["Si", 0.1653, 0.8354, 0.6131], ["Si", 0.0034, 0.0005, 0.6108], ["Si", 0.1656, 0.3334, 0.6118], ["Si", 0.3339, 0.6695, 0.612], ["Si", 0.3389, 0.1738, 0.6131], ["Si", 0.4996, 0.5086, 0.6102], ["Si", 0.6638, 0.8359, 0.6096], ["Si", 0.4965, 0.9992, 0.6113], ["Si", 0.6679, 0.3307, 0.6114], ["Si", 0.832, 0.6704, 0.6137], ["Si", 0.8285, 0.1629, 0.6103], ["C", 0.1658, 0.6678, 0.5992], ["C", 0.3317, 0.0027, 0.5986], ["C", 0.1701, 0.1693, 0.5983], ["C", 0.3299, 0.501, 0.5971], ["C", 0.4974, 0.8339, 0.5964], ["C", 0.5041, 0.3395, 0.5987], ["C", 0.6686, 0.6712, 0.5972], ["C", 0.8349, 0.0001, 0.5976], ["C", 0.6642, 0.1652, 0.5965], ["C", 0.834, 0.5016, 0.5995], ["C", 0.9993, 0.8324, 0.5978], ["C", 0.9974, 0.3311, 0.5978], ["Si", 0.1665, 0.667, 0.5561], ["Si", 0.3327, 0.0004, 0.5561], ["Si", 0.1677, 0.1672, 0.5558], ["Si", 0.3324, 0.5002, 0.5553], ["Si", 0.4991, 0.8331, 0.555], ["Si", 0.5007, 0.3342, 0.5558], ["Si", 0.6675, 0.6675, 0.5553], ["Si", 0.8337, 0.9999, 0.5552], ["Si", 0.6661, 0.1664, 0.555], ["Si", 0.8336, 0.5005, 0.5562], ["Si", 0.9998, 0.8327, 0.5557], ["Si", 0.9995, 0.3331, 0.5555], ["C", 0.1667, 0.5, 0.5416], ["C", 0.3333, 0.8333, 0.5416], ["C", 0.1667, 1.0, 0.5416], ["C", 0.3333, 0.3333, 0.5416], ["C", 0.5, 0.6667, 0.5416], ["C", 0.5, 0.1667, 0.5416], ["C", 0.6667, 0.5, 0.5416], ["C", 0.8333, 0.8333, 0.5416], ["C", 0.6667, 1.0, 0.5416], ["C", 0.8333, 0.3333, 0.5416], ["C", 0.0, 0.6667, 0.5416], ["C", 0.0, 0.1667, 0.5416], ["Si", 0.1667, 0.5, 0.4994], ["Si", 0.3333, 0.8333, 0.4994], ["Si", 0.1667, 1.0, 0.4994], ["Si", 0.3333, 0.3333, 0.4994], ["Si", 0.5, 0.6667, 0.4994], ["Si", 0.5, 0.1667, 0.4994], ["Si", 0.6667, 0.5, 0.4994], ["Si", 0.8333, 0.8333, 0.4994], ["Si", 0.6667, 1.0, 0.4994], ["Si", 0.8333, 0.3333, 0.4994], ["Si", 0.0, 0.6667, 0.4994], ["Si", 0.0, 0.1667, 0.4994], ["C", 0.1667, 0.6667, 0.4853], ["C", 0.3333, 0.0, 0.4853], ["C", 0.1667, 0.1667, 0.4853], ["C", 0.3333, 0.5, 0.4853], ["C", 0.5, 0.8333, 0.4853], ["C", 0.5, 0.3333, 0.4853], ["C", 0.6667, 0.6667, 0.4853], ["C", 0.8333, 0.0, 0.4853], ["C", 0.6667, 0.1667, 0.4853], ["C", 0.8333, 0.5, 0.4853], ["C", 0.0, 0.8333, 0.4853], ["C", 0.0, 0.3333, 0.4853], ["Si", 0.1667, 0.6667, 0.4431], ["Si", 0.3333, 0.0, 0.4431], ["Si", 0.1667, 0.1667, 0.4431], ["Si", 0.3333, 0.5, 0.4431], ["Si", 0.5, 0.8333, 0.4431], ["Si", 0.5, 0.3333, 0.4431], ["Si", 0.6667, 0.6667, 0.4431], ["Si", 0.8333, 0.0, 0.4431], ["Si", 0.6667, 0.1667, 0.4431], ["Si", 0.8333, 0.5, 0.4431], ["Si", 0.0, 0.8333, 0.4431], ["Si", 0.0, 0.3333, 0.4431], ["C", 1.0, 0.5, 0.4292], ["C", 0.1667, 0.8333, 0.4292], ["C", 0.0, 0.0, 0.4292], ["C", 0.1667, 0.3333, 0.4292], ["C", 0.3333, 0.6667, 0.4292], ["C", 0.3333, 0.1667, 0.4292], ["C", 0.5, 0.5, 0.4292], ["C", 0.6667, 0.8333, 0.4292], ["C", 0.5, 1.0, 0.4292], ["C", 0.6667, 0.3333, 0.4292], ["C", 0.8333, 0.6667, 0.4292], ["C", 0.8333, 0.1667, 0.4292], ["Si", 1.0, 0.5, 0.3869], ["Si", 0.1667, 0.8333, 0.3869], ["Si", 0.0, 0.0, 0.3869], ["Si", 0.1667, 0.3333, 0.3869], ["Si", 0.3333, 0.6667, 0.3869], ["Si", 0.3333, 0.1667, 0.3869], ["Si", 0.5, 0.5, 0.3869], ["Si", 0.6667, 0.8333, 0.3869], ["Si", 0.5, 1.0, 0.3869], ["Si", 0.6667, 0.3333, 0.3869], ["Si", 0.8333, 0.6667, 0.3869], ["Si", 0.8333, 0.1667, 0.3869], ["C", 0.1667, 0.6667, 0.3729], ["C", 0.3333, 0.0, 0.3729], ["C", 0.1667, 0.1667, 0.3729], ["C", 0.3333, 0.5, 0.3729], ["C", 0.5, 0.8333, 0.3729], ["C", 0.5, 0.3333, 0.3729], ["C", 0.6667, 0.6667, 0.3729], ["C", 0.8333, 0.0, 0.3729], ["C", 0.6667, 0.1667, 0.3729], ["C", 0.8333, 0.5, 0.3729], ["C", 0.0, 0.8333, 0.3729], ["C", 0.0, 0.3333, 0.3729], ["H", 0.1667, 0.6667, 0.349], ["H", 0.3333, 0.0, 0.349], ["H", 0.1667, 0.1667, 0.349], ["H", 0.3333, 0.5, 0.349], ["H", 0.5, 0.8333, 0.349], ["H", 0.5, 0.3333, 0.349], ["H", 0.6667, 0.6667, 0.349], ["H", 0.8333, 0.0, 0.349], ["H", 0.6667, 0.1667, 0.349], ["H", 0.8333, 0.5, 0.349], ["H", 0.0, 0.8333, 0.349], ["H", 0.0, 0.3333, 0.349], ["Si", 0.9995, 0.5004, 0.002], ["Si", 0.1687, 0.8328, 0.0007], ["Si", 0.0068, 0.0066, 0.9975], ["Si", 0.1668, 0.3408, 0.001], ["Si", 0.3401, 0.6728, 0.9999], ["Si", 0.3325, 0.1641, 0.9983], ["Si", 0.4946, 0.4909, 0.9971], ["Si", 0.6685, 0.8342, 0.9991], ["Si", 0.5036, 0.0011, 0.0008], ["Si", 0.6685, 0.3329, 0.0026], ["Si", 0.8374, 0.6652, 0.0007], ["Si", 0.8381, 0.1722, 0.9998], ["C", 0.1694, 0.6665, 0.014], ["C", 0.3346, 0.0001, 0.0135], ["C", 0.1694, 0.1708, 0.0129], ["C", 0.3375, 0.5039, 0.0136], ["C", 0.5045, 0.8357, 0.0148], ["C", 0.4983, 0.33, 0.0136], ["C", 0.6662, 0.6632, 0.0113], ["C", 0.8372, 0.002, 0.0121], ["C", 0.6692, 0.1662, 0.0146], ["C", 0.8348, 0.5015, 0.0159], ["C", 0.0016, 0.8366, 0.0132], ["C", 0.9997, 0.3353, 0.0157], ["Si", 0.1674, 0.6665, 0.0564], ["Si", 0.3336, 0.0003, 0.056], ["Si", 0.167, 0.1671, 0.0556], ["Si", 0.3345, 0.5009, 0.0559], ["Si", 0.5008, 0.8336, 0.0565], ["Si", 0.4989, 0.3327, 0.0559], ["Si", 0.6659, 0.6655, 0.0553], ["Si", 0.8343, 0.0005, 0.0554], ["Si", 0.6672, 0.1662, 0.0566], ["Si", 0.8337, 0.5005, 0.0572], ["Si", 0.0001, 0.8343, 0.0559], ["Si", 0.9997, 0.3334, 0.057], ["C", 0.1667, 0.5, 0.0701], ["C", 0.3333, 0.8333, 0.0701], ["C", 0.1667, 1.0, 0.0701], ["C", 0.3333, 0.3333, 0.0701], ["C", 0.5, 0.6667, 0.0701], ["C", 0.5, 0.1667, 0.0701], ["C", 0.6667, 0.5, 0.0701], ["C", 0.8333, 0.8333, 0.0701], ["C", 0.6667, 1.0, 0.0701], ["C", 0.8333, 0.3333, 0.0701], ["C", 0.0, 0.6667, 0.0701], ["C", 0.0, 0.1667, 0.0701], ["Si", 0.1667, 0.5, 0.1124], ["Si", 0.3333, 0.8333, 0.1124], ["Si", 0.1667, 1.0, 0.1124], ["Si", 0.3333, 0.3333, 0.1124], ["Si", 0.5, 0.6667, 0.1124], ["Si", 0.5, 0.1667, 0.1124], ["Si", 0.6667, 0.5, 0.1124], ["Si", 0.8333, 0.8333, 0.1124], ["Si", 0.6667, 1.0, 0.1124], ["Si", 0.8333, 0.3333, 0.1124], ["Si", 0.0, 0.6667, 0.1124], ["Si", 0.0, 0.1667, 0.1124], ["C", 0.1667, 0.6667, 0.1265], ["C", 0.3333, 0.0, 0.1265], ["C", 0.1667, 0.1667, 0.1265], ["C", 0.3333, 0.5, 0.1265], ["C", 0.5, 0.8333, 0.1265], ["C", 0.5, 0.3333, 0.1265], ["C", 0.6667, 0.6667, 0.1265], ["C", 0.8333, 0.0, 0.1265], ["C", 0.6667, 0.1667, 0.1265], ["C", 0.8333, 0.5, 0.1265], ["C", 0.0, 0.8333, 0.1265], ["C", 0.0, 0.3333, 0.1265], ["Si", 0.1667, 0.6667, 0.1686], ["Si", 0.3333, 0.0, 0.1686], ["Si", 0.1667, 0.1667, 0.1686], ["Si", 0.3333, 0.5, 0.1686], ["Si", 0.5, 0.8333, 0.1686], ["Si", 0.5, 0.3333, 0.1686], ["Si", 0.6667, 0.6667, 0.1686], ["Si", 0.8333, 0.0, 0.1686], ["Si", 0.6667, 0.1667, 0.1686], ["Si", 0.8333, 0.5, 0.1686], ["Si", 0.0, 0.8333, 0.1686], ["Si", 0.0, 0.3333, 0.1686], ["C", 1.0, 0.5, 0.1826], ["C", 0.1667, 0.8333, 0.1826], ["C", 0.0, 0.0, 0.1826], ["C", 0.1667, 0.3333, 0.1826], ["C", 0.3333, 0.6667, 0.1826], ["C", 0.3333, 0.1667, 0.1826], ["C", 0.5, 0.5, 0.1826], ["C", 0.6667, 0.8333, 0.1826], ["C", 0.5, 1.0, 0.1826], ["C", 0.6667, 0.3333, 0.1826], ["C", 0.8333, 0.6667, 0.1826], ["C", 0.8333, 0.1667, 0.1826], ["Si", 1.0, 0.5, 0.2248], ["Si", 0.1667, 0.8333, 0.2248], ["Si", 0.0, 0.0, 0.2248], ["Si", 0.1667, 0.3333, 0.2248], ["Si", 0.3333, 0.6667, 0.2248], ["Si", 0.3333, 0.1667, 0.2248], ["Si", 0.5, 0.5, 0.2248], ["Si", 0.6667, 0.8333, 0.2248], ["Si", 0.5, 1.0, 0.2248], ["Si", 0.6667, 0.3333, 0.2248], ["Si", 0.8333, 0.6667, 0.2248], ["Si", 0.8333, 0.1667, 0.2248], ["C", 0.1667, 0.6667, 0.2389], ["C", 0.3333, 0.0, 0.2389], ["C", 0.1667, 0.1667, 0.2389], ["C", 0.3333, 0.5, 0.2389], ["C", 0.5, 0.8333, 0.2389], ["C", 0.5, 0.3333, 0.2389], ["C", 0.6667, 0.6667, 0.2389], ["C", 0.8333, 0.0, 0.2389], ["C", 0.6667, 0.1667, 0.2389], ["C", 0.8333, 0.5, 0.2389], ["C", 0.0, 0.8333, 0.2389], ["C", 0.0, 0.3333, 0.2389], ["H", 0.1667, 0.6667, 0.2628], ["H", 0.3333, 0.0, 0.2628], ["H", 0.1667, 0.1667, 0.2628], ["H", 0.3333, 0.5, 0.2628], ["H", 0.5, 0.8333, 0.2628], ["H", 0.5, 0.3333, 0.2628], ["H", 0.6667, 0.6667, 0.2628], ["H", 0.8333, 0.0, 0.2628], ["H", 0.6667, 0.1667, 0.2628], ["H", 0.8333, 0.5, 0.2628], ["H", 0.0, 0.8333, 0.2628], ["H", 0.0, 0.3333, 0.2628], ["O", 0.8275, 0.6777, 0.65], ["La", 0.8376, 0.8355, 0.924], ["O", 0.1706, 0.6107, 0.7954], ["O", 0.0101, 0.1913, 0.7148], ["O", 0.858, 0.2017, 0.9633], ["O", 0.2168, 0.1672, 0.8294], ["Be", 0.552, 0.5485, 0.6765], ["O", 0.5113, 0.8724, 0.9172], ["O", 0.2446, 0.6613, 0.8917], ["O", 0.0213, 0.0151, 0.9605], ["Be", 0.668, 0.2012, 0.8618], ["O", 0.4474, 0.8682, 0.8273], ["Be", 0.9983, 0.5385, 0.8111], ["O", 0.3207, 0.948, 0.7335], ["O", 0.3422, 0.4518, 0.7889], ["Be", 0.6304, 0.9847, 0.6601], ["Be", 0.4989, 0.6924, 0.66], ["O", 0.5025, 0.9944, 0.6474], ["Be", 0.0059, 0.3522, 0.9519], ["Be", 0.5685, 0.6246, 0.8808], ["Be", 0.4056, 0.3011, 0.9414], ["O", 0.4697, 0.1924, 0.701], ["O", 0.5181, 0.3031, 0.9163], ["O", 0.0566, 0.4166, 0.7526], ["O", 0.9526, 0.6353, 0.7875], ["O", 0.003, 0.4802, 0.6492], ["O", 0.1606, 0.3379, 0.6483], ["O", 0.9029, 0.1338, 0.8361], ["O", 0.0483, 0.6889, 0.7146], ["Be", 0.7693, 0.9493, 0.761], ["La", 0.3057, 0.5152, 0.9255], ["O", 0.9811, 0.4932, 0.9647], ["O", 0.3612, 0.1965, 0.6494], ["O", 0.5916, 0.2829, 0.8513], ["La", 0.778, 0.3455, 0.7647], ["La", 0.0758, 0.2819, 0.7979], ["Be", 0.5194, 0.8484, 0.9512], ["Be", 0.6566, 0.4557, 0.9124], ["Be", 0.546, 0.3635, 0.7169], ["O", 0.8013, 0.1421, 0.647], ["O", 0.3247, 0.1555, 0.9614], ["O", 0.8568, 0.9087, 0.739], ["Be", 0.0557, 0.3571, 0.7207], ["O", 0.5123, 0.9947, 0.9641], ["La", 0.0101, 0.1918, 0.8866], ["O", 0.0271, 0.7349, 0.9151], ["O", 0.853, 0.7879, 0.8182], ["La", 0.4433, 0.9287, 0.7769], ["Be", 0.9142, 0.2958, 0.8418], ["Be", 0.1824, 0.5683, 0.7627], ["O", 0.4111, 0.4991, 0.8748], ["Be", 0.9803, 0.1003, 0.7452], ["La", 0.357, 0.2429, 0.7824], ["Be", 0.1091, 0.4329, 0.6644], ["La", 0.3116, 0.6176, 0.8439], ["O", 0.6976, 0.456, 0.7334], ["Be", 0.6936, 0.1293, 0.7111], ["O", 0.2564, 0.2685, 0.9204], ["Be", 0.6249, 0.3331, 0.8186], ["O", 0.6863, 0.3417, 0.9667], ["O", 0.8989, 0.3722, 0.8126], ["Be", 0.0971, 0.9285, 0.6649], ["La", 0.8362, 0.928, 0.688], ["O", 0.794, 0.4457, 0.9189], ["Be", 0.8206, 0.6359, 0.8052], ["La", 0.2674, 0.7436, 0.6973], ["La", 0.3799, 0.259, 0.8725], ["La", 0.6836, 0.1774, 0.9274], ["Be", 0.5144, 0.2664, 0.6689], ["O", 0.1266, 0.1201, 0.7598], ["O", 0.3237, 0.6781, 0.7456], ["O", 0.5913, 0.0383, 0.8702], ["La", 0.8465, 0.53, 0.6892], ["O", 0.8575, 0.6508, 0.9634], ["O", 0.4974, 0.5483, 0.6453], ["O", 0.3184, 0.9811, 0.8666], ["O", 0.0907, 0.9702, 0.6972], ["La", 0.9873, 0.5346, 0.8849], ["O", 0.6702, 0.3071, 0.6485], ["Be", 0.6215, 0.9168, 0.8906], ["O", 0.0358, 0.377, 0.9174], ["O", 0.6585, 0.8364, 0.9625], ["La", 0.4943, 0.6044, 0.7503], ["O", 0.6451, 0.8434, 0.6466], ["O", 0.5552, 0.205, 0.7942], ["O", 0.6027, 0.1123, 0.7393], ["O", 0.5435, 0.6686, 0.6936], ["O", 0.7954, 0.282, 0.6974], ["O", 0.6234, 0.8448, 0.7755], ["O", 0.6584, 0.9917, 0.6941], ["O", 0.826, 0.2838, 0.8711], ["La", 0.0952, 0.9184, 0.8415], ["La", 0.7178, 0.9049, 0.8268], ["Be", 0.1529, 0.1071, 0.935], ["O", 0.6693, 0.599, 0.9011], ["Be", 0.1227, 0.7316, 0.802], ["O", 0.6029, 0.7775, 0.8701], ["O", 0.0926, 0.397, 0.85], ["O", 0.8686, 0.1087, 0.7695], ["O", 0.5742, 0.4273, 0.6834], ["O", 0.3632, 0.6999, 0.9633], ["Be", 0.4592, 0.0825, 0.7229], ["Be", 0.823, 0.4771, 0.953], ["Be", 0.4438, 0.9642, 0.8531], ["O", 0.3485, 0.6783, 0.6489], ["O", 0.788, 0.0104, 0.903], ["O", 0.0158, 0.9974, 0.6472], ["O", 0.4099, 0.3631, 0.7333], ["O", 0.1597, 0.842, 0.6499], ["O", 0.1486, 0.4701, 0.6967], ["Be", 0.0171, 0.714, 0.9487], ["O", 0.2037, 0.8968, 0.7951], ["O", 0.6839, 0.4832, 0.8049], ["La", 0.2354, 0.2283, 0.6948], ["O", 0.4667, 0.4576, 0.961], ["Be", 0.7678, 0.2488, 0.6642], ["La", 0.0649, 0.8648, 0.7481], ["La", 0.29, 0.8758, 0.9163], ["O", 0.1498, 0.3641, 0.9657], ["O", 0.0665, 0.6723, 0.8372], ["O", 0.1587, 0.8196, 0.9644], ["O", 0.0784, 0.0161, 0.9032]]}, "structure_after_r2scan": {"lattice_angstrom": [[9.228, 5.328, 0.0], [-9.228, 5.328, 0.0], [0.0, 0.0, 44.795]], "sites_fractional": [["Si", 0.9991, 0.4968, 0.6128], ["Si", 0.164, 0.8334, 0.6131], ["Si", 0.0025, 0.9997, 0.6109], ["Si", 0.1639, 0.3314, 0.6114], ["Si", 0.3318, 0.6679, 0.6119], ["Si", 0.3355, 0.1706, 0.6127], ["Si", 0.4978, 0.5068, 0.61], ["Si", 0.6618, 0.8337, 0.6096], ["Si", 0.4955, 0.9983, 0.6112], ["Si", 0.6656, 0.329, 0.6116], ["Si", 0.8304, 0.6699, 0.6137], ["Si", 0.8275, 0.1621, 0.6106], ["C", 0.1642, 0.6663, 0.5991], ["C", 0.3303, 0.0008, 0.5985], ["C", 0.1681, 0.1677, 0.5979], ["C", 0.3283, 0.4995, 0.597], ["C", 0.496, 0.8327, 0.5964], ["C", 0.502, 0.3377, 0.5988], ["C", 0.6671, 0.6695, 0.5971], ["C", 0.8335, 0.9989, 0.5979], ["C", 0.6635, 0.1647, 0.5966], ["C", 0.8325, 0.5005, 0.6], ["C", 0.9982, 0.8315, 0.5978], ["C", 0.9961, 0.3303, 0.5978], ["Si", 0.1662, 0.6667, 0.5562], ["Si", 0.3324, 1.0, 0.556], ["Si", 0.1673, 0.1668, 0.5557], ["Si", 0.332, 0.4999, 0.5553], ["Si", 0.4988, 0.8329, 0.555], ["Si", 0.5005, 0.334, 0.5559], ["Si", 0.6674, 0.6674, 0.5553], ["Si", 0.8335, 0.9997, 0.5554], ["Si", 0.666, 0.1663, 0.5551], ["Si", 0.8334, 0.5003, 0.5564], ["Si", 0.9996, 0.8325, 0.5558], ["Si", 0.9992, 0.3328, 0.5556], ["C", 0.1667, 0.5, 0.5416], ["C", 0.3333, 0.8333, 0.5416], ["C", 0.1667, 1.0, 0.5416], ["C", 0.3333, 0.3333, 0.5416], ["C", 0.5, 0.6667, 0.5416], ["C", 0.5, 0.1667, 0.5416], ["C", 0.6667, 0.5, 0.5416], ["C", 0.8333, 0.8333, 0.5416], ["C", 0.6667, 1.0, 0.5416], ["C", 0.8333, 0.3333, 0.5416], ["C", 0.0, 0.6667, 0.5416], ["C", 0.0, 0.1667, 0.5416], ["Si", 0.1667, 0.5, 0.4994], ["Si", 0.3333, 0.8333, 0.4994], ["Si", 0.1667, 1.0, 0.4994], ["Si", 0.3333, 0.3333, 0.4994], ["Si", 0.5, 0.6667, 0.4994], ["Si", 0.5, 0.1667, 0.4994], ["Si", 0.6667, 0.5, 0.4994], ["Si", 0.8333, 0.8333, 0.4994], ["Si", 0.6667, 1.0, 0.4994], ["Si", 0.8333, 0.3333, 0.4994], ["Si", 0.0, 0.6667, 0.4994], ["Si", 0.0, 0.1667, 0.4994], ["C", 0.1667, 0.6667, 0.4853], ["C", 0.3333, 0.0, 0.4853], ["C", 0.1667, 0.1667, 0.4853], ["C", 0.3333, 0.5, 0.4853], ["C", 0.5, 0.8333, 0.4853], ["C", 0.5, 0.3333, 0.4853], ["C", 0.6667, 0.6667, 0.4853], ["C", 0.8333, 0.0, 0.4853], ["C", 0.6667, 0.1667, 0.4853], ["C", 0.8333, 0.5, 0.4853], ["C", 0.0, 0.8333, 0.4853], ["C", 0.0, 0.3333, 0.4853], ["Si", 0.1667, 0.6667, 0.4431], ["Si", 0.3333, 0.0, 0.4431], ["Si", 0.1667, 0.1667, 0.4431], ["Si", 0.3333, 0.5, 0.4431], ["Si", 0.5, 0.8333, 0.4431], ["Si", 0.5, 0.3333, 0.4431], ["Si", 0.6667, 0.6667, 0.4431], ["Si", 0.8333, 0.0, 0.4431], ["Si", 0.6667, 0.1667, 0.4431], ["Si", 0.8333, 0.5, 0.4431], ["Si", 0.0, 0.8333, 0.4431], ["Si", 0.0, 0.3333, 0.4431], ["C", 1.0, 0.5, 0.4292], ["C", 0.1667, 0.8333, 0.4292], ["C", 0.0, 0.0, 0.4292], ["C", 0.1667, 0.3333, 0.4292], ["C", 0.3333, 0.6667, 0.4292], ["C", 0.3333, 0.1667, 0.4292], ["C", 0.5, 0.5, 0.4292], ["C", 0.6667, 0.8333, 0.4292], ["C", 0.5, 1.0, 0.4292], ["C", 0.6667, 0.3333, 0.4292], ["C", 0.8333, 0.6667, 0.4292], ["C", 0.8333, 0.1667, 0.4292], ["Si", 1.0, 0.5, 0.3869], ["Si", 0.1667, 0.8333, 0.3869], ["Si", 0.0, 0.0, 0.3869], ["Si", 0.1667, 0.3333, 0.3869], ["Si", 0.3333, 0.6667, 0.3869], ["Si", 0.3333, 0.1667, 0.3869], ["Si", 0.5, 0.5, 0.3869], ["Si", 0.6667, 0.8333, 0.3869], ["Si", 0.5, 1.0, 0.3869], ["Si", 0.6667, 0.3333, 0.3869], ["Si", 0.8333, 0.6667, 0.3869], ["Si", 0.8333, 0.1667, 0.3869], ["C", 0.1667, 0.6667, 0.3729], ["C", 0.3333, 0.0, 0.3729], ["C", 0.1667, 0.1667, 0.3729], ["C", 0.3333, 0.5, 0.3729], ["C", 0.5, 0.8333, 0.3729], ["C", 0.5, 0.3333, 0.3729], ["C", 0.6667, 0.6667, 0.3729], ["C", 0.8333, 0.0, 0.3729], ["C", 0.6667, 0.1667, 0.3729], ["C", 0.8333, 0.5, 0.3729], ["C", 0.0, 0.8333, 0.3729], ["C", 0.0, 0.3333, 0.3729], ["H", 0.1667, 0.6667, 0.349], ["H", 0.3333, 0.0, 0.349], ["H", 0.1667, 0.1667, 0.349], ["H", 0.3333, 0.5, 0.349], ["H", 0.5, 0.8333, 0.349], ["H", 0.5, 0.3333, 0.349], ["H", 0.6667, 0.6667, 0.349], ["H", 0.8333, 0.0, 0.349], ["H", 0.6667, 0.1667, 0.349], ["H", 0.8333, 0.5, 0.349], ["H", 0.0, 0.8333, 0.349], ["H", 0.0, 0.3333, 0.349], ["Si", 0.9984, 0.4984, 0.0019], ["Si", 0.1684, 0.8318, 0.0006], ["Si", 0.0064, 0.0046, 0.9973], ["Si", 0.1657, 0.3386, 0.0009], ["Si", 0.3374, 0.669, 0.0006], ["Si", 0.3357, 0.1635, 0.999], ["Si", 0.4929, 0.4886, 0.9973], ["Si", 0.6676, 0.8319, 0.9999], ["Si", 0.5023, 0.9981, 1.0], ["Si", 0.6674, 0.3326, 0.0027], ["Si", 0.8374, 0.665, 0.0007], ["Si", 0.8369, 0.1701, 0.0002], ["C", 0.1679, 0.6652, 0.0141], ["C", 0.3348, 0.9976, 0.0136], ["C", 0.1695, 0.1694, 0.0125], ["C", 0.3359, 0.5013, 0.0138], ["C", 0.5032, 0.8337, 0.0149], ["C", 0.499, 0.3302, 0.0143], ["C", 0.6657, 0.6614, 0.0115], ["C", 0.8369, 0.0005, 0.0123], ["C", 0.6675, 0.1646, 0.0142], ["C", 0.8345, 0.5009, 0.0159], ["C", 0.0018, 0.8358, 0.0132], ["C", 0.9992, 0.3336, 0.0158], ["Si", 0.1669, 0.6662, 0.0563], ["Si", 0.3338, 0.9996, 0.0559], ["Si", 0.1669, 0.1669, 0.0554], ["Si", 0.3342, 0.5003, 0.0559], ["Si", 0.5006, 0.8335, 0.0564], ["Si", 0.4992, 0.3329, 0.0561], ["Si", 0.6658, 0.6648, 0.0553], ["Si", 0.8344, 0.0003, 0.0554], ["Si", 0.6666, 0.1657, 0.0563], ["Si", 0.8336, 0.5004, 0.0571], ["Si", 0.0001, 0.8343, 0.0558], ["Si", 0.9996, 0.3332, 0.0569], ["C", 0.1667, 0.5, 0.0701], ["C", 0.3333, 0.8333, 0.0701], ["C", 0.1667, 1.0, 0.0701], ["C", 0.3333, 0.3333, 0.0701], ["C", 0.5, 0.6667, 0.0701], ["C", 0.5, 0.1667, 0.0701], ["C", 0.6667, 0.5, 0.0701], ["C", 0.8333, 0.8333, 0.0701], ["C", 0.6667, 1.0, 0.0701], ["C", 0.8333, 0.3333, 0.0701], ["C", 0.0, 0.6667, 0.0701], ["C", 0.0, 0.1667, 0.0701], ["Si", 0.1667, 0.5, 0.1124], ["Si", 0.3333, 0.8333, 0.1124], ["Si", 0.1667, 1.0, 0.1124], ["Si", 0.3333, 0.3333, 0.1124], ["Si", 0.5, 0.6667, 0.1124], ["Si", 0.5, 0.1667, 0.1124], ["Si", 0.6667, 0.5, 0.1124], ["Si", 0.8333, 0.8333, 0.1124], ["Si", 0.6667, 1.0, 0.1124], ["Si", 0.8333, 0.3333, 0.1124], ["Si", 0.0, 0.6667, 0.1124], ["Si", 0.0, 0.1667, 0.1124], ["C", 0.1667, 0.6667, 0.1265], ["C", 0.3333, 0.0, 0.1265], ["C", 0.1667, 0.1667, 0.1265], ["C", 0.3333, 0.5, 0.1265], ["C", 0.5, 0.8333, 0.1265], ["C", 0.5, 0.3333, 0.1265], ["C", 0.6667, 0.6667, 0.1265], ["C", 0.8333, 0.0, 0.1265], ["C", 0.6667, 0.1667, 0.1265], ["C", 0.8333, 0.5, 0.1265], ["C", 0.0, 0.8333, 0.1265], ["C", 0.0, 0.3333, 0.1265], ["Si", 0.1667, 0.6667, 0.1686], ["Si", 0.3333, 0.0, 0.1686], ["Si", 0.1667, 0.1667, 0.1686], ["Si", 0.3333, 0.5, 0.1686], ["Si", 0.5, 0.8333, 0.1686], ["Si", 0.5, 0.3333, 0.1686], ["Si", 0.6667, 0.6667, 0.1686], ["Si", 0.8333, 0.0, 0.1686], ["Si", 0.6667, 0.1667, 0.1686], ["Si", 0.8333, 0.5, 0.1686], ["Si", 0.0, 0.8333, 0.1686], ["Si", 0.0, 0.3333, 0.1686], ["C", 1.0, 0.5, 0.1826], ["C", 0.1667, 0.8333, 0.1826], ["C", 0.0, 0.0, 0.1826], ["C", 0.1667, 0.3333, 0.1826], ["C", 0.3333, 0.6667, 0.1826], ["C", 0.3333, 0.1667, 0.1826], ["C", 0.5, 0.5, 0.1826], ["C", 0.6667, 0.8333, 0.1826], ["C", 0.5, 1.0, 0.1826], ["C", 0.6667, 0.3333, 0.1826], ["C", 0.8333, 0.6667, 0.1826], ["C", 0.8333, 0.1667, 0.1826], ["Si", 1.0, 0.5, 0.2248], ["Si", 0.1667, 0.8333, 0.2248], ["Si", 0.0, 0.0, 0.2248], ["Si", 0.1667, 0.3333, 0.2248], ["Si", 0.3333, 0.6667, 0.2248], ["Si", 0.3333, 0.1667, 0.2248], ["Si", 0.5, 0.5, 0.2248], ["Si", 0.6667, 0.8333, 0.2248], ["Si", 0.5, 1.0, 0.2248], ["Si", 0.6667, 0.3333, 0.2248], ["Si", 0.8333, 0.6667, 0.2248], ["Si", 0.8333, 0.1667, 0.2248], ["C", 0.1667, 0.6667, 0.2389], ["C", 0.3333, 0.0, 0.2389], ["C", 0.1667, 0.1667, 0.2389], ["C", 0.3333, 0.5, 0.2389], ["C", 0.5, 0.8333, 0.2389], ["C", 0.5, 0.3333, 0.2389], ["C", 0.6667, 0.6667, 0.2389], ["C", 0.8333, 0.0, 0.2389], ["C", 0.6667, 0.1667, 0.2389], ["C", 0.8333, 0.5, 0.2389], ["C", 0.0, 0.8333, 0.2389], ["C", 0.0, 0.3333, 0.2389], ["H", 0.1667, 0.6667, 0.2628], ["H", 0.3333, 0.0, 0.2628], ["H", 0.1667, 0.1667, 0.2628], ["H", 0.3333, 0.5, 0.2628], ["H", 0.5, 0.8333, 0.2628], ["H", 0.5, 0.3333, 0.2628], ["H", 0.6667, 0.6667, 0.2628], ["H", 0.8333, 0.0, 0.2628], ["H", 0.6667, 0.1667, 0.2628], ["H", 0.8333, 0.5, 0.2628], ["H", 0.0, 0.8333, 0.2628], ["H", 0.0, 0.3333, 0.2628], ["O", 0.8242, 0.6781, 0.6503], ["La", 0.8137, 0.8273, 0.9238], ["O", 0.1484, 0.5905, 0.7954], ["O", 0.9894, 0.1684, 0.7154], ["O", 0.8556, 0.198, 0.9637], ["O", 0.1928, 0.1528, 0.8307], ["Be", 0.5331, 0.5372, 0.6767], ["O", 0.4956, 0.8243, 0.9176], ["O", 0.2345, 0.6476, 0.8903], ["O", 0.0166, 0.0075, 0.9599], ["Be", 0.6443, 0.183, 0.8635], ["O", 0.4365, 0.8603, 0.8283], ["Be", 0.9766, 0.5212, 0.8107], ["O", 0.3073, 0.9313, 0.7325], ["O", 0.322, 0.438, 0.7899], ["Be", 0.6249, 0.9781, 0.6599], ["Be", 0.4937, 0.6894, 0.6598], ["O", 0.5026, 0.9961, 0.6473], ["Be", 0.002, 0.3488, 0.9522], ["Be", 0.5611, 0.6186, 0.88], ["Be", 0.3996, 0.2901, 0.942], ["O", 0.4581, 0.181, 0.701], ["O", 0.5114, 0.2971, 0.9158], ["O", 0.0334, 0.3958, 0.7524], ["O", 0.9334, 0.6172, 0.7865], ["O", 0.0025, 0.4795, 0.6499], ["O", 0.1558, 0.3308, 0.648], ["O", 0.8753, 0.1214, 0.8361], ["O", 0.0281, 0.6677, 0.7143], ["Be", 0.749, 0.9245, 0.7599], ["La", 0.3042, 0.5101, 0.9259], ["O", 0.977, 0.4867, 0.9648], ["O", 0.3522, 0.188, 0.6491], ["O", 0.5659, 0.2557, 0.8497], ["La", 0.7603, 0.3387, 0.7636], ["La", 0.0524, 0.264, 0.7979], ["Be", 0.5136, 0.8332, 0.9519], ["Be", 0.6477, 0.4506, 0.913], ["Be", 0.5261, 0.3489, 0.7166], ["O", 0.8002, 0.1408, 0.6474], ["O", 0.3421, 0.1554, 0.963], ["O", 0.8406, 0.8871, 0.7384], ["Be", 0.0331, 0.3343, 0.7207], ["O", 0.5116, 0.9857, 0.963], ["La", 0.9911, 0.1841, 0.8855], ["O", 0.0302, 0.7363, 0.9141], ["O", 0.8349, 0.7692, 0.818], ["La", 0.4272, 0.916, 0.7767], ["Be", 0.889, 0.2834, 0.8416], ["Be", 0.1602, 0.5484, 0.7624], ["O", 0.4033, 0.4932, 0.8737], ["Be", 0.9626, 0.0767, 0.7456], ["La", 0.3378, 0.2283, 0.783], ["Be", 0.0975, 0.4184, 0.6645], ["La", 0.2946, 0.6005, 0.8423], ["O", 0.6774, 0.4487, 0.7328], ["Be", 0.6848, 0.1199, 0.7114], ["O", 0.245, 0.2492, 0.9211], ["Be", 0.6073, 0.3114, 0.8176], ["O", 0.6852, 0.3454, 0.9668], ["O", 0.8721, 0.3554, 0.8123], ["Be", 0.0904, 0.92, 0.6647], ["La", 0.8311, 0.9222, 0.6872], ["O", 0.7892, 0.4477, 0.9194], ["Be", 0.8022, 0.6181, 0.8046], ["La", 0.2467, 0.7215, 0.6967], ["La", 0.3646, 0.2471, 0.8729], ["La", 0.6848, 0.1822, 0.9281], ["Be", 0.5001, 0.2547, 0.6688], ["O", 0.1089, 0.1007, 0.7608], ["O", 0.3008, 0.6592, 0.7455], ["O", 0.5617, 0.0231, 0.8755], ["La", 0.8257, 0.519, 0.6878], ["O", 0.8589, 0.6536, 0.9631], ["O", 0.4948, 0.5475, 0.6449], ["O", 0.2971, 0.9665, 0.8673], ["O", 0.0814, 0.9581, 0.6973], ["La", 0.9789, 0.5282, 0.8852], ["O", 0.6645, 0.304, 0.6491], ["Be", 0.6082, 0.9041, 0.8917], ["O", 0.0245, 0.3676, 0.9174], ["O", 0.6557, 0.8299, 0.9634], ["La", 0.4727, 0.5865, 0.7491], ["O", 0.6407, 0.8392, 0.6467], ["O", 0.5352, 0.1867, 0.7927], ["O", 0.5895, 0.0989, 0.7389], ["O", 0.5256, 0.6576, 0.6938], ["O", 0.7866, 0.2745, 0.6981], ["O", 0.6017, 0.8227, 0.7744], ["O", 0.6524, 0.9853, 0.6938], ["O", 0.8039, 0.272, 0.8716], ["La", 0.0777, 0.902, 0.8428], ["La", 0.7039, 0.8906, 0.8248], ["Be", 0.1235, 0.0909, 0.9319], ["O", 0.6564, 0.5915, 0.9017], ["Be", 0.1031, 0.7144, 0.8017], ["O", 0.6105, 0.7766, 0.87], ["O", 0.0707, 0.3857, 0.849], ["O", 0.8498, 0.0805, 0.7704], ["O", 0.5512, 0.4135, 0.6834], ["O", 0.3575, 0.691, 0.964], ["Be", 0.4462, 0.0669, 0.7221], ["Be", 0.8241, 0.4803, 0.9534], ["Be", 0.4254, 0.9524, 0.8541], ["O", 0.3445, 0.6759, 0.6488], ["O", 0.7703, 0.01, 0.9052], ["O", 0.016, 0.9973, 0.6474], ["O", 0.3885, 0.3441, 0.7333], ["O", 0.1561, 0.836, 0.65], ["O", 0.1354, 0.4451, 0.6972], ["Be", 0.0167, 0.7274, 0.9477], ["O", 0.1871, 0.8792, 0.7948], ["O", 0.6664, 0.4637, 0.8046], ["La", 0.2201, 0.2176, 0.6934], ["O", 0.4618, 0.4533, 0.9611], ["Be", 0.7585, 0.2407, 0.6647], ["La", 0.0512, 0.8483, 0.7477], ["La", 0.2939, 0.8632, 0.9168], ["O", 0.1474, 0.3626, 0.9656], ["O", 0.0443, 0.6557, 0.8365], ["O", 0.1594, 0.8202, 0.9641], ["O", 0.0463, 0.0047, 0.9013]]}, "definitions": "The barrier for holes is the channel's valence edge less the insulator's, and that for electrons is the insulator's conduction edge less the channel's. By our own rule, the glass's valence edge passes over one filled level for every 20 anions, which in oxides usually puts it 0.2 to 0.7 eV under the highest, and with nitrogen can put it further. Its conduction edge passes over up to as many empty levels that are spread over fewer than ten atoms.", "run_times": ["r²SCAN and HSE06 on the channel's crystal (8 atoms): 8 s on 16 vCPUs (Intel Xeon).", "melt, quench and vibrations of the glass with PET-MAD, 6 runs (121 atoms): 1,888 to 3,531 s each on 4 vCPUs (AMD EPYC, Intel Xeon).", "r²SCAN relaxation of the glass in the DFT code, 6 runs (121 atoms): 125 to 384 s each on 16 vCPUs (AMD EPYC, Intel Xeon).", "levels of the glass in the DFT code, once with HSE06 and twice with dielectric-dependent PBE0, 6 runs (121 atoms): 211 to 753 s each on 16 vCPUs (AMD EPYC, Intel Xeon).", "melt and quench of the insulator on the channel with PET-MAD, 10 runs (290 atoms): 890 to 1,743 s each on 16 vCPUs (AMD EPYC, Intel Xeon).", "r²SCAN relaxation of the stack in the DFT code, 10 runs (386 atoms): 164 to 440 s each on 16 vCPUs (AMD EPYC, Intel Xeon)."]}